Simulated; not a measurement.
{"formula": "Nb5Ru6Au", "space_group": "Immm", "property": "Mössbauer parameters", "of": {"nucleus": "99Ru"}, "method": {"name": "r²SCAN", "program": "dft", "known_error": "In our tests its isomer shifts missed 11 measured ones by 0.06 mm/s on average, of a range of 1.9."}, "notes": ["The parameters are for atoms at rest. Velocities are for the γ ray of 89.4 keV. The coupling is eQVzz, for the excited level's tabulated quadrupole moment Q of +231 mb (Stone, IAEA, INDC(NDS)-0833, 2021). A site's number counts its element's sites in the structure's order.", "The isomer shift is against Ru metal, from the density at the nucleus by a straight line that is fitted to the measured shifts of 11 sites. Four of those are complex ions, which we calculated in salts of our own choice. We haven't compared this nucleus's calculated couplings with measured ones.", "Spin–orbit coupling is left out, which can move the gradients at and beside Au. In our tests it moved some heavy elements' by next to nothing, and Bi's in Bi₂Se₃ by over half."], "structure": {"cell": {"a": 4.359, "b": 6.723, "c": 12.879}, "sites": [["Nb", "2a", 0, 0, 0], ["Nb", "4i", 0, 0, 0.3511], ["Nb", "4j", 0.5, 0, 0.1769], ["Ru", "4h", 0, 0.2778, 0.5], ["Ru", "8l", 0, 0.2294, 0.1711], ["Au", "2d", 0.5, 0, 0.5]], "relaxed_in": "r²SCAN", "starting_structure": "a calculated one from the Alexandria database"}, "values": {"sites": {"Ru1": {"isomer_shift_mm_per_s": -0.13, "quadrupole_coupling_mm_per_s": 0.31, "Vzz_1e21_V_per_m2": 4.03, "asymmetry": 0.39, "Vzz_axis": "along c"}, "Ru2": {"isomer_shift_mm_per_s": -0.07, "quadrupole_coupling_mm_per_s": -0.14, "Vzz_1e21_V_per_m2": -1.86, "asymmetry": 0.47, "Vzz_axis": "towards a neighbouring Au"}}, "mean_isomer_shift_mm_per_s": -0.09}, "ground_state": {"method": "r²SCAN", "program": "dft", "energy_above_hull_meV_per_atom": 47, "magnetic_order": "none"}, "notes_on_the_results": {"notes": ["By Löwdin's projections, Ru1's d orbitals hold 7.38 electrons, and dxy + dx²−y² − (dxz + dyz)/2 − dz² is +0.09, with z along the axis of Vzz; Ru2's d orbitals hold 7.32 electrons, and dxy + dx²−y² − (dxz + dyz)/2 − dz² is −0.08, with z along the axis of Vzz. These counts move charge from anions to cations, so they compare only between sites with like neighbours, and to about 0.03 electron. A positive imbalance makes Vzz more positive, but uneven p orbitals, which aren't counted, often outweigh it."]}, "run_times": {"this_property": ["r²SCAN single point with electric field gradients, 2 runs (12 atoms): 9 s (480 k-points) and 25 s (1,024 k-points) on 16 vCPUs.", "r²SCAN single point (12 atoms, 480 k-points): 18 s on 16 vCPUs (Intel Xeon).", "Together these used 14 vCPU-minutes."]}}